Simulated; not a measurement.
{"property": "adsorption energy", "adsorbate": "RuCpEt(CO)2", "adsorbate_name": "dicarbonyl(cyclopentadienyl)(ethyl)ruthenium", "adsorbate_formula": "C9H10O2Ru", "surface": "Ru(0001), with a full layer of H in fcc hollows", "series": ["Adsorption of compounds of Ru on Ru(0001), with a full layer of H in fcc hollows, changing the ligands", "Adsorption of RuCpEt(CO)2 on Ru(0001), changing how the surface is ended"], "definition": "The energy of the slab with one adsorbate, less those of the relaxed clean slab and the free adsorbate, so that a negative one means binding. It has no zero-point, thermal or spin–orbit term.", "method": "Plane-wave PAW DFT, with a dipole correction and Gaussian smearing of 0.2 eV, extrapolated to none. r²SCAN+rVV10 relaxed the slabs at a cutoff of 570 eV with a shifted 2×2 mesh, and their energies are single points with a shifted 3×3 mesh. rev-vdW-DF2 and vdW-DF2 each relaxed the lowest structure and its references again, with no search of its own (so a looser form may be lower in it) and with the slab scaled to its own lattice, at 510 eV (570 for vdW-DF2). The free adsorbate is in a box, at Γ with 0.01 eV of smearing, relaxed from a conformer that the learned potential OrbMol chose. The DFT code's cutoffs are the middle of a smooth edge, and its single points have its search for lower electronic states. The slab's runs have no spin, and that with the adsorbate was tested for a magnetic state.", "slab": "The slab was cut from the bulk crystal, with 4 atomic layers. The lowest 2 are held at the bulk's places. Its cell has 64 Ru and 16 H, and one adsorbate on one side, which is 0.99 per nm².", "search": "The learned potential PET-MAD with D3 and another learned potential proposed poses from 240 starts and 48 further moves. DFT took a few steps in 14 trials, and went on to relax 4. The search was for the whole molecule, and didn't look for its reactions, whose products may lie much lower. A further search with PET-MAD, from 80 more starts, let the molecule's ligands slip on its metal, and DFT's trials include its best whole poses. Starts were put in contact, so a barrier may lie between the gas and a structure here.", "known_errors": "This sort of face wasn't checked against measurements. On others r²SCAN+rVV10 mostly bound small adsorbates too strongly, with mean errors of 23% for atoms, radicals and CO on bare metals, 31% for other molecules there and 41% on bare conducting compounds. Against the RPA on its own structures, on Cu, Ru, Mo and TiN, r²SCAN+rVV10 bound molecules more strongly by 0.42 eV on average (44%, in 38 cases), and atoms and radicals by 0.45 eV (12%, in 17). rev-vdW-DF2 did so by 21% and 13%. In 70 random cases, two searches that were at least as thorough as this one differed by over 0.05 eV in five (by up to 1.2 eV, or about 50%), and in a sixth only one of them found a minimum with the molecule whole. So a lower structure is missed in a few per cent or more. In 25 cases, 1.3 to 2 times the area moved the energy by 0.02 eV on average (1%), and 0.19 at most. On ten metallic faces two more held layers moved CO's and O's energies by 0.06 eV on average (2%), and by 0.13 at most.", "adsorption_energy_eV": {"r²SCAN+rVV10": -0.72, "rev-vdW-DF2": -0.6, "vdW-DF2": -0.58}, "agreement": "The 3 functionals agree on the sign. They span 0.14 eV, or 19% of r²SCAN+rVV10's value.", "log10_of_the_desorption_rate_per_s": {"about": "Only an estimate, which takes the binding energy for the barrier. Its prefactor of 1e16 per second is assumed, and could be off by two or three powers of ten. Each 0.1 eV of error in the energy is about another, and r²SCAN+rVV10 mostly binds too strongly, so the true rate is probably higher, and may lie outside the range. A reaction may come first.", "150 °C": {"r²SCAN+rVV10": 7, "range_over_the_functionals": [7, 9]}, "300 °C": {"r²SCAN+rVV10": 10, "range_over_the_functionals": [10, 11]}}, "in_r²SCAN+rVV10": {"geometry": {"about": "A bond here is a distance within 0.4 Å of the sum of two covalent radii, or 0.3 Å with H.", "binding": "No atom of it is within bonding distance of the surface, and it has no ordinary hydrogen bond.", "pair_that_comes_nearest_to_a_bond_ang": {"adsorbate H to surface Ru": 2.62}, "height_of_its_lowest_C_over_the_outermost_Ru_ang": 3.6, "largest_move_in_the_slab_but_for_H_ang": {"Ru": 0.0}, "shortest_distance_to_its_periodic_images_ang": 4.75}, "parts_of_the_energy_eV": {"straining_the_slab": 0.01, "straining_the_adsorbate": 0.01, "between_its_periodic_images_without_the_slab": -0.03, "joining_the_two_in_those_shapes": -0.71}, "rVV10's_term_within_the_whole_eV": -0.59, "bader_charges_e": {"net_on_the_adsorbate's_atoms": -0.01}, "dipole_of_the_free_adsorbate_debye": 3.34, "work_function_clean_and_covered_eV": [5.08, 4.88], "d_band_centre_of_the_clean_site_from_the_fermi_level_eV": {"Ru": -1.82}, "structure": {"about": "In Å, from the slab's nearest atom, with z along the outward normal.", "cell_ang": [[10.788, 0.0, 0.0], [-5.394, 9.343, 0.0], [0.0, 0.0, 28.0]], "adsorbate": ["Ru -0.15 0.60 3.84", "C -0.35 2.79 4.42", "C -1.31 2.04 5.17", "C -2.23 1.47 4.26", "C -1.85 1.86 2.94", "C -0.70 2.68 3.04", "H 0.47 3.37 4.82", "H -1.32 1.93 6.24", "H -3.08 0.85 4.52", "H -2.36 1.60 2.03", "H -0.17 3.12 2.21", "C 2.64 1.66 2.97", "C 1.59 0.63 2.58", "H 3.49 1.62 2.28", "H 3.03 1.48 3.97", "H 2.25 2.68 2.94", "H 2.04 -0.36 2.51", "H 1.19 0.86 1.58", "C 0.94 -0.18 5.11", "O 1.62 -0.65 5.91", "C -0.54 -1.08 3.14", "O -0.81 -2.12 2.72"], "nearest_atoms_of_the_slab": ["H 0.00 0.00 0.00", "H 1.39 2.40 0.00", "H 2.77 0.01 0.00", "H -1.30 2.36 0.00", "H 4.08 2.36 0.01", "H -2.66 0.02 0.01", "Ru 1.39 0.80 -1.02", "H -4.01 2.36 0.01", "H 0.04 4.69 0.01", "H -1.31 -2.32 0.00", "H 1.39 -2.31 0.02", "Ru 0.04 3.14 -1.03", "Ru -1.31 0.80 -1.03", "H 5.44 0.02 0.01", "Ru -2.66 3.14 -1.03", "Ru 4.08 0.80 -1.03", "Ru -4.01 0.80 -1.03", "H 2.74 4.69 0.01", "H -2.66 4.69 0.01", "Ru 2.74 3.14 -1.03", "Ru 0.04 -1.54 -1.03", "H 4.09 -2.32 0.01", "Ru 2.73 -1.54 -1.02", "H 0.04 -4.65 0.01"]}}, "as_the_other_functionals_relaxed_it": {"rev-vdW-DF2": {"lattice_longer_by_percent": 0.5, "distance_from_its_H_to_Ru_ang": 2.7}, "vdW-DF2": {"lattice_longer_by_percent": 3.6, "distance_from_its_H_to_Ru_ang": 2.89}}, "orbital_levels_from_the_vacuum_eV": {"about": "An empty level within 1.2 eV of the vacuum is left out.", "r²SCAN+rVV10": {"free_adsorbate": {"highest_filled": -5.7, "lowest_empty": -1.58}}}, "runs_below": "They are those on the slab with its adsorbate, and any that ran out of memory. The references' had like inputs, and are left out with their warnings. The first steps were stopped after six on purpose, which the DFT code can call a failure.", "run_times": ["relaxations with a learned potential, and not DFT (102 atoms): 37 s on one shared H100.", "search for poses with the learned potential PET-MAD-S 1.6.0 and D3, 2 runs (102 atoms): 1,026 to 1,626 s each on 16 vCPUs (AMD EPYC, Intel Xeon).", "r²SCAN+rVV10 first steps from several poses in the DFT code, 4 runs (102 atoms): 414 to 1,919 s each on 8 vCPUs (AMD EPYC, Intel Xeon).", "r²SCAN+rVV10 relaxation, 6 runs (102 atoms): 619 to 2,110 s each on 8 vCPUs (AMD EPYC, Intel Xeon).", "r²SCAN+rVV10 single point (102 atoms): 1,208 s on 16 vCPUs (AMD EPYC).", "r²SCAN+rVV10 single point, 3 runs (102 atoms): 460 to 1,268 s each on 8 vCPUs (AMD EPYC, Intel Xeon).", "rev-vdW-DF2 relaxation (102 atoms): 414 s on 8 vCPUs (Intel Xeon).", "rev-vdW-DF2 single point (102 atoms): 161 s on 8 vCPUs (Intel Xeon).", "vdW-DF2 relaxation (102 atoms): 458 s on 8 vCPUs (AMD EPYC).", "vdW-DF2 single point (102 atoms): 373 s on 8 vCPUs (Intel Xeon)."]}